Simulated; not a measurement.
{"series": "β-Hydride elimination from NEt2 in Hf(NEt2)Z3, in the gas", "what_changes": "the ligand Z, which stays", "about": "These values are gathered from the members' own records, and the series may have further members that aren't given here. A pair of members is compared in the methods that have both. The methods disagree on it if two put it in opposite orders, each by more than any stated margin, and it's otherwise too close to tell if one is within that margin. Signs are counted likewise. A percentage is null where the mean size is within the margin. Agreement between methods doesn't show that they're right.", "quantities": [{"quantity": "the reaction's enthalpy at 298 K, in kJ/mol", "methods_and_checks": ["Single points, in Gaussian bases, on PBE0-D3(BJ) structures, with shared vibrational and spin–orbit terms. CCSD(T) is in a triple-zeta basis, with MP2's correction to quadruple zeta. A member may never have been made. The check that follows covers only the members that are marked as within it. On 16 measured enthalpies of reductive elimination (of H2, CH4, SiH4 or a halogen, mostly from groups 13 and 14), ωB97M-V is off by a mean of 11 kJ/mol (3.7%), and passes the marks that were set beforehand."], "members": [{"member": "HfCl3(NEt2) (Z = Cl)", "ωB97M-V": 207.2, "PBE0-D3(BJ)": 218.5, "r²SCAN-D4": 214.4, "ωB97M(2)": 217.7, "CCSD(T)": 217.1}, {"member": "Hf(NMe2)3(NEt2) (Z = NMe2, dimethylamido)", "ωB97M-V": 170.2, "PBE0-D3(BJ)": 177.9, "r²SCAN-D4": 171.0, "ωB97M(2)": 174.6, "CCSD(T)": 175.7}, {"member": "Hf(NEt2)4 (Z = NEt2, diethylamido)", "ωB97M-V": 162.2, "PBE0-D3(BJ)": 169.8, "r²SCAN-D4": 160.8, "ωB97M(2)": 165.5}, {"member": "Hf(NEt2)(OMe)3 (Z = OMe, methoxo)", "ωB97M-V": 162.2, "PBE0-D3(BJ)": 171.0, "r²SCAN-D4": 166.6, "ωB97M(2)": 167.1, "CCSD(T)": 168.8}], "agreement": {"margin": 4.0, "all methods": {"on_each_member's_sign": {"agree": 4, "disagree": 0}, "on_each_pair's_order": {"agree": 5, "disagree": 0, "too_close_to_tell": 1}}, "PBE0-D3(BJ) against ωB97M-V": {"on_each_member's_sign": {"agree": 4, "disagree": 0}, "on_each_pair's_order": {"agree": 5, "disagree": 0, "too_close_to_tell": 1}, "mean_difference": 8.85, "mean_absolute_difference_as_percent_of_the_mean_size": 5.0, "mean_absolute_difference_in_changes_between_members_as_percent_of_their_mean_size": 8.5}, "r²SCAN-D4 against ωB97M-V": {"on_each_member's_sign": {"agree": 4, "disagree": 0}, "on_each_pair's_order": {"agree": 5, "disagree": 0, "too_close_to_tell": 1}, "mean_difference": 2.75, "mean_absolute_difference_as_percent_of_the_mean_size": 2.0, "mean_absolute_difference_in_changes_between_members_as_percent_of_their_mean_size": 20.6}, "ωB97M(2) against ωB97M-V": {"on_each_member's_sign": {"agree": 4, "disagree": 0}, "on_each_pair's_order": {"agree": 5, "disagree": 0, "too_close_to_tell": 1}, "mean_difference": 5.78, "mean_absolute_difference_as_percent_of_the_mean_size": 3.3, "mean_absolute_difference_in_changes_between_members_as_percent_of_their_mean_size": 15.5}, "CCSD(T) against ωB97M-V": {"on_each_member's_sign": {"agree": 3, "disagree": 0}, "on_each_pair's_order": {"agree": 3, "disagree": 0}, "mean_difference": 7.33, "mean_absolute_difference_as_percent_of_the_mean_size": 4.1, "mean_absolute_difference_in_changes_between_members_as_percent_of_their_mean_size": 9.8}}}, {"quantity": "the saddle point's enthalpy over the separate reactants at 298 K, in kJ/mol", "methods_and_checks": ["Single points, in Gaussian bases, on PBE0-D3(BJ) structures, with shared vibrational and spin–orbit terms. CCSD(T) is in a triple-zeta basis, with MP2's correction to quadruple zeta. A member may never have been made. The check that follows covers only the members that are marked as within it. A check on 9 measured activation energies (of β-hydride elimination from alkyls of B, Al and Ga, and of the decay of SiH4, Si2H6 and GeH4) missed its marks, as only 5 gave a saddle in PBE0. With ωB97M-V added for such saddles, 9 of the same cases give one, and ωB97M-V is off by a mean of 10 kJ/mol (6.3%), and most on Si2H6, whose saddle lies under its products. Its changes between like molecules are 83% off, and too few are clear for a verdict."], "members": [{"member": "HfCl3(NEt2) (Z = Cl)", "note": "In enthalpy the saddle lies below the separate products, so parting those takes more than this barrier.", "ωB97M-V": 167.7, "PBE0-D3(BJ)": 169.8, "r²SCAN-D4": 163.6, "ωB97M(2)": 172.2, "CCSD(T)": 174.4}, {"member": "Hf(NMe2)3(NEt2) (Z = NMe2, dimethylamido)", "note": "In enthalpy the saddle lies below the separate products, so parting those takes more than this barrier.", "ωB97M-V": 153.5, "PBE0-D3(BJ)": 162.4, "r²SCAN-D4": 153.7, "ωB97M(2)": 156.5, "CCSD(T)": 159.8}, {"member": "Hf(NEt2)4 (Z = NEt2, diethylamido)", "ωB97M-V": 163.5, "PBE0-D3(BJ)": 169.0, "r²SCAN-D4": 157.3, "ωB97M(2)": 165.6}, {"member": "Hf(NEt2)(OMe)3 (Z = OMe, methoxo)", "note": "In enthalpy the saddle lies below the separate products, so parting those takes more than this barrier.", "ωB97M-V": 159.7, "PBE0-D3(BJ)": 161.4, "r²SCAN-D4": 149.5, "ωB97M(2)": 162.0, "CCSD(T)": 164.4}], "agreement": {"margin": 4.0, "all methods": {"on_each_member's_sign": {"agree": 4, "disagree": 0}, "on_each_pair's_order": {"agree": 2, "disagree": 1, "too_close_to_tell": 3}}, "PBE0-D3(BJ) against ωB97M-V": {"on_each_member's_sign": {"agree": 4, "disagree": 0}, "on_each_pair's_order": {"agree": 3, "disagree": 0, "too_close_to_tell": 3}, "mean_difference": 4.55, "mean_absolute_difference_as_percent_of_the_mean_size": 2.8, "mean_absolute_difference_in_changes_between_members_as_percent_of_their_mean_size": 53.9}, "r²SCAN-D4 against ωB97M-V": {"on_each_member's_sign": {"agree": 4, "disagree": 0}, "on_each_pair's_order": {"agree": 3, "disagree": 1, "too_close_to_tell": 2}, "mean_difference": -5.07, "mean_absolute_difference_as_percent_of_the_mean_size": 3.2, "mean_absolute_difference_in_changes_between_members_as_percent_of_their_mean_size": 71.8}, "ωB97M(2) against ωB97M-V": {"on_each_member's_sign": {"agree": 4, "disagree": 0}, "on_each_pair's_order": {"agree": 5, "disagree": 0, "too_close_to_tell": 1}, "mean_difference": 2.98, "mean_absolute_difference_as_percent_of_the_mean_size": 1.8, "mean_absolute_difference_in_changes_between_members_as_percent_of_their_mean_size": 17.0}, "CCSD(T) against ωB97M-V": {"on_each_member's_sign": {"agree": 3, "disagree": 0}, "on_each_pair's_order": {"agree": 3, "disagree": 0}, "mean_difference": 5.9, "mean_absolute_difference_as_percent_of_the_mean_size": 3.7, "mean_absolute_difference_in_changes_between_members_as_percent_of_their_mean_size": 14.1}}}]}